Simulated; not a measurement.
{"formula": "KGaOS", "space_group": "Pmc2_1", "property": "band gap", "method": {"name": "HSE06, without phonons or spin–orbit coupling, but for the values that name the coupling", "program": "dft", "known_error": "In our tests on 150 semiconductors to which it gave 1 to 4 eV, HSE06 missed the measured gap by 0.3 eV on average, and was up to about 1 eV too narrow in ionic ones."}, "notes": ["Coordinates of k are in the reciprocal axes of the conventional cell."], "values": {"band_gap_eV": 3.73, "gap_type": "indirect", "valence_top_at": "zone-boundary point k = (0.5, 0.5, 0)", "conduction_bottom_at": "Γ", "least_direct_gap_eV": 3.95, "least_direct_gap_at": "Γ", "band_gap_with_spin_orbit_eV": 3.73}, "structure": {"cell": {"a": 3.697, "b": 7.707, "c": 6.029}, "sites": [["K", "2a", 0, 0.214, 0], ["Ga", "2b", 0.5, 0.3824, 0.4491], ["O", "2b", 0.5, 0.438, 0.149], ["S", "2a", 0, 0.2069, 0.5011]], "relaxed_in": "r²SCAN", "starting_structure": "a calculated one from the Open Quantum Materials Database"}, "ground_state": {"method": "r²SCAN", "program": "dft", "energy_above_hull_meV_per_atom": 57, "band_gap_eV": 2.98, "magnetic_order": "none"}, "notes_on_the_results": {"notes": ["Spin–orbit coupling doesn't change the gap in r²SCAN on this structure, and so is taken not to change HSE06's."]}, "run_times": {"this_property": ["HSE06 single point with band energies (8 atoms, 72 k-points, bands at 3 k-points): 39 s on 16 vCPUs (Intel Xeon).", "r²SCAN+SOC single point with band energies (8 atoms, 48 k-points, with a search for the band edges over many further k-points): 31 s on 16 vCPUs (Intel Xeon).", "Together these used 19 vCPU-minutes.", "Of these, the runs added for a study of the band edges with spin–orbit coupling (methods run: r²SCAN+SOC) used 8.3 vCPU-minutes.", "A calculation may also rest on runs that weren't added for it."]}}